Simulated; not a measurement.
{"formula": "C8H5ClN4", "space_group": "P-1", "property": "spin–orbit splittings at the band edges", "method": {"name": "r²SCAN with spin–orbit coupling", "program": "dft", "known_error": "In our tests on 11 semiconductors with no atom heavier than tellurium, r²SCAN's split-off energies were typically 5% under the measured ones (in Carrier and Wei, arXiv:cond-mat/0403409), while its gaps are usually too narrow, and its spin splittings have had only one test against measurement (Sakano et al., arXiv:1205.3005)."}, "notes": ["The bands, and so the gap, were made self-consistent with spin–orbit coupling, with no atom moved.", "The crystal has an inversion, which with time reversal keeps every level twofold, so no band's spins are split.", "Coordinates of k are in the reciprocal axes of the conventional cell.", "The remaining notes are on the crystal's structure and ground state.", "In a crystal of molecules, the gap in r²SCAN+rVV10 was typically 35 to 45% narrower than by G₀W₀ in our tests."], "structure": {"cell": {"a": 3.658, "b": 9.909, "c": 11.19, "alpha": 103.35, "beta": 92.91, "gamma": 97.14}, "sites": [["C", "2i", 0.0322, 0.3094, 0.2514], ["C", "2i", 0.0396, 0.2598, 0.5614], ["C", "2i", 0.0445, 0.7639, 0.5725], ["C", "2i", 0.0997, 0.8368, 0.3735], ["C", "2i", 0.1815, 0.8124, 0.8163], ["C", "2i", 0.1972, 0.2997, 0.8018], ["C", "2i", 0.2638, 0.3795, 0.6306], ["C", "2i", 0.3259, 0.9067, 0.7508], ["H", "2i", 0.1525, 0.39, 0.208], ["H", "2i", 0.2336, 0.832, 0.9153], ["H", "2i", 0.2795, 0.9324, 0.4191], ["H", "2i", 0.3837, 0.4606, 0.5879], ["H", "2i", 0.502, 1.0037, 0.7957], ["N", "2i", 0.0239, 0.8168, 0.2524], ["N", "2i", 0.1034, 0.3346, 0.3732], ["N", "2i", 0.2604, 0.8831, 0.629], ["N", "2i", 0.3458, 0.4001, 0.7517], ["Cl", "2i", 0.3123, 0.322, 0.9576]], "relaxed_in": "r²SCAN+rVV10", "starting_structure": "a measured one from the Crystallography Open Database"}, "values": {"r²SCAN_gap_without_the_coupling_eV": 2.95, "r²SCAN_gap_with_the_coupling_eV": 2.95, "valence_top_at": "Γ", "conduction_bottom_at": "zone-boundary point k = (0.5, 0, 0)", "valence_spin_splitting_meV": 0, "valence_spin_splitting_coefficient_α_eV_Å": 0, "conduction_spin_splitting_meV": 0, "conduction_spin_splitting_coefficient_α_eV_Å": 0}, "ground_state": {"method": "r²SCAN+rVV10", "program": "dft", "energy_above_hull_meV_per_atom": 319, "magnetic_order": "none"}, "notes_on_the_results": {"notes": ["Without the coupling, neither edge is a threefold level that lies clear of the other bands, so no split-off energy is given.", "The remaining notes are on the crystal's structure and ground state.", "Its volume ends 6% smaller than in the measured structure from which it began. The calculation leaves out thermal and zero-point expansion."]}, "run_times": {"this_property": ["r²SCAN single point, 2 runs (36 atoms): 5 s (24 k-points) and 22 s (108 k-points) on 16 vCPUs (Intel Xeon).", "r²SCAN single point with band energies, 2 runs (36 atoms, 24 k-points): 12 s (bands at 29 k-points) and 21 s (bands at 102 k-points) on 16 vCPUs (Intel Xeon).", "r²SCAN+SOC single point with band energies (36 atoms, 24 k-points, with a search for the band edges over many further k-points): 27 s on 16 vCPUs (Intel Xeon).", "Together these used 23 vCPU-minutes."]}}